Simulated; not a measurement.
{"material": "amorphous Sb₂₉S₃₈Se₃₃", "nominal_atomic_percent": {"S": 38.0, "Sb": 29.0, "Se": 33.0}, "how_its_cells_were_made": "A learned potential (a NEP) made 4 melts of about 100 atoms. Molecular dynamics on the forces of r²SCAN+rVV10, by our DFT code at Γ and a low cutoff, cooled them from 1200 to 300 K at 14 K/ps, under 0.3 GPa. The same functional and build, without spin, then relaxed each glass's atoms and volume at 0 K. The load was chosen to bring six trial glasses near their measured densities when a learned potential cooled them. So fast a quench leaves more disorder than a real glass has, and keeps some of its melt's bonds. The composition may really crystallise or unmix.", "cell": "Number 2 of 4. One cell's values scatter about the glass's.", "atoms_in_the_cell": {"S": 39, "Sb": 30, "Se": 34}, "structure": {"method": "A quench on DFT's forces, last relaxed in r²SCAN+rVV10 by our DFT code.", "cubic_cell_side_angstrom": 14.47, "positions_angstrom": {"S": [[10.49, 7.86, 1.59], [12.53, 3.3, 3.83], [12.57, 1.99, 5.43], [7.3, 1.07, 5.58], [2.0, 12.28, 10.5], [7.39, 3.24, 2.04], [2.22, 1.17, 12.11], [7.13, 8.57, 0.42], [13.79, 9.37, 1.15], [7.71, 11.9, 12.63], [14.11, 8.76, 3.07], [8.71, 10.39, 7.35], [13.62, 0.18, 10.52], [5.82, 7.08, 11.07], [6.88, 12.18, 9.17], [0.87, 9.79, 12.9], [5.13, 12.54, 10.18], [0.49, 3.27, 9.71], [1.42, 4.51, 13.27], [12.26, 0.08, 4.75], [12.05, 11.29, 3.55], [0.71, 9.35, 8.58], [7.29, 3.93, 12.88], [4.4, 2.79, 10.06], [14.01, 5.37, 7.03], [10.42, 5.27, 5.58], [0.6, 12.74, 0.86], [5.11, 9.96, 3.08], [4.41, 3.8, 0.37], [5.12, 3.11, 6.86], [10.32, 14.34, 4.14], [1.62, 2.28, 6.6], [12.96, 11.77, 7.22], [12.03, 12.03, 9.0], [4.33, 13.16, 2.14], [9.51, 11.16, 1.32], [3.7, 3.12, 2.15], [3.02, 5.12, 4.9], [4.23, 1.66, 11.79]], "Sb": [[4.29, 7.89, 9.36], [7.51, 9.58, 9.32], [8.62, 6.72, 5.98], [3.98, 7.91, 3.95], [10.86, 9.66, 14.44], [14.03, 12.69, 11.97], [3.48, 11.64, 3.82], [0.24, 6.53, 14.15], [5.88, 13.5, 12.43], [6.36, 2.3, 14.46], [9.81, 2.35, 2.03], [3.27, 1.29, 5.1], [1.35, 0.95, 9.74], [2.32, 14.44, 1.4], [10.69, 9.09, 8.11], [1.69, 10.52, 0.69], [4.07, 5.52, 12.03], [2.11, 11.36, 8.19], [8.59, 9.17, 2.42], [11.04, 0.92, 13.36], [5.16, 4.24, 3.93], [3.0, 10.18, 11.74], [0.32, 3.51, 2.82], [9.93, 2.94, 7.58], [6.23, 1.66, 8.66], [8.42, 5.39, 0.07], [8.82, 13.67, 6.04], [3.0, 4.27, 7.26], [14.15, 3.24, 12.03], [8.98, 12.87, 10.76]], "Se": [[13.1, 10.73, 10.47], [3.76, 13.91, 6.91], [0.35, 12.98, 7.1], [12.23, 5.96, 8.22], [5.46, 6.55, 7.41], [9.02, 0.41, 0.4], [13.66, 5.67, 1.9], [2.4, 6.39, 10.24], [9.03, 7.09, 8.59], [2.48, 7.09, 0.92], [7.6, 0.68, 11.27], [1.79, 8.18, 6.96], [8.42, 8.85, 13.14], [3.97, 7.6, 13.62], [14.03, 10.67, 4.24], [5.12, 12.39, 5.74], [7.92, 3.58, 9.1], [0.02, 7.14, 5.83], [11.36, 12.86, 12.73], [10.02, 0.3, 8.0], [12.36, 0.74, 1.17], [10.73, 8.21, 5.26], [10.65, 4.05, 0.22], [5.71, 6.46, 2.7], [3.98, 11.39, 13.7], [9.39, 6.72, 12.51], [1.31, 0.13, 3.8], [10.48, 10.67, 4.98], [12.32, 5.13, 11.82], [9.73, 9.9, 10.63], [14.34, 1.94, 0.68], [8.65, 2.86, 5.33], [5.44, 8.48, 6.06], [13.04, 6.77, 10.29]]}}, "density": {"method": "The volume that r²SCAN+rVV10 gave in our DFT code, after its own quench.", "known_error": "It wasn't checked against measurements of glasses with Sb or Te.", "g_per_cm3": 4.16}, "thermal_conductivity": {"method": "Calculated by the harmonic theory of Allen and Feldman, in r²SCAN+rVV10 without spin, by our plane-wave PAW DFT code. That relaxed the cell's atoms again at its volume, to 0.003 eV/Å, and found its force constants by perturbation theory, at 300 eV and Γ. They were interpolated to 4×4×4 wavevectors, with the long-ranged forces of the Born charges. A mode's diffusivity sums its couplings to the others by the heat flux, and we gave that sum's delta function a Gaussian's standard deviation of 0.41 meV, which is four spacings of the lower half of the modes. The modes have Bose–Einstein statistics, and the structure is frozen at every temperature. Anharmonicity, the long free paths of sound waves, any electrons' heat and a film's interfaces are left out.", "known_error": "It usually reads low, and it failed its check on changes. For about 35 chalcogenide glasses and films at room temperature, it gave a median of about 0.75 of the measured value, and 0.6 to 1.15 for eight in ten. Most bulk selenides read about 0.7, as did Ge₂Sb₂Te₅, the best-measured film, while one laboratory's films and two Te-rich glasses mostly read high. It followed the changes among bulk Ge–Ga–Se glasses, but among like tellurides it did worse than assuming none. Other temperatures are unchecked, and many such glasses soften or crystallise below 600 K. Those checks were on cells that learned potentials had cooled, and none has tested cells that DFT cooled.", "at_300_k_w_per_m_k": 0.144, "along_x_y_and_z_at_300_k_w_per_m_k": [0.127, 0.159, 0.148], "by_temperature_w_per_m_k": {"100 K": 0.129, "150 K": 0.138, "200 K": 0.141, "250 K": 0.143, "300 K": 0.144, "400 K": 0.146, "500 K": 0.146, "600 K": 0.147}}, "dielectric_response": {"method": "Perturbation theory in r²SCAN+rVV10 by our DFT code, on one shifted k-point, with the ions' part from the harmonic modes at Γ. One soft mode can dominate that part in a cell.", "known_error": "These weren't checked against measurements, and defect levels in a quenched cell's gap can inflate them. In 99 chalcogenide cells the electronic constant was a median 6% above that of a method in VASP, and the static one 9%. In this cell, the program warned that the k-points may be too few for this response.", "electronic_dielectric_constant": 7.98, "static_dielectric_constant": 19.7, "mean_born_charges_e": {"S": -1.36, "Sb": 2.9, "Se": -1.0}}, "run_times": ["r²SCAN+rVV10 relaxation, perturbation theory with a field and Allen–Feldman sums in our DFT code (103 atoms): 2,052 s on 16 vCPUs (Intel Xeon)."]}